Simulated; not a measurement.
{"title": "First ligand exchange, on chlorinated α-Al₂O₃(0001), with 5.1 terminal Cl and 5.1 bridging OH per nm²: ZrCp(NMe₂)₃ binds at O–H and loses NMe₂ as HNMe₂", "sort": "first ligand exchange", "process": "Steps of this sort occur in a precursor's half-cycle of atomic layer deposition. These molecules and this surface are one of many combinations that were calculated for comparison, and need not be a working process.", "equation": "O–H* + ZrCp(NMe₂)₃ → O–Zr(C₅H₅)(NMe₂)₂* + HNMe₂", "notation": "A star marks what is bound to the surface. Cp is cyclopentadienyl and NMe₂ is dimethylamido.", "surface": "chlorinated α-Al₂O₃(0001), with 5.1 terminal Cl and 5.1 bridging OH per nm²", "molecules": ["ZrCp(NMe₂)₃, (cyclopentadienyl)tris(dimethylamido)zirconium", "HNMe₂, dimethylamine"], "series": [{"series": "on several surfaces: ZrCp(NMe₂)₃ binds at X–H and loses NMe₂ as HNMe₂", "what_changes": "the surface", "here": "chlorinated α-Al₂O₃(0001), with 5.1 terminal Cl and 5.1 bridging OH per nm²"}, {"series": "on chlorinated α-Al₂O₃(0001), with 5.1 terminal Cl and 5.1 bridging OH per nm²: a precursor of Zr binds at O–H and loses NMe₂ as HNMe₂", "what_changes": "the rest of the precursor", "here": "ZrCp(NMe₂)₃"}], "method": {"slab": "The slab was cut from the bulk crystal, with 4 Al–O₃–Al layers, of which the lowest is held. One HCl was split at each outer Al. Its back has the same ending, which is held too. The cell has r²SCAN+rVV10's own lattice constants. For this record DFT relaxed all but the 49 held atoms of the slab's 168 (Al₅₆H₁₄O₈₄Cl₁₄), in a periodic cell of 12.58 by 12.58 Å at 120° (1.37 nm²) that is 32.5 Å high.", "dft": "Plane-wave PAW DFT in our DFT code, with a cutoff of 540 eV (around which the plane waves fade out), the Γ point alone, Gaussian smearing of 0.01 eV and a dipole correction. Each gas is one molecule in a box, at the same cutoff. Structures were converged on r²SCAN+rVV10's own forces, to 0.03 eV/Å unless a doubt says otherwise, by our optimiser, in which a learned potential only chooses the next point. Each energy is then a single point with a search for lower electronic states, magnetic ones included. The values in HSE06-D3(BJ), rev-vdW-DF2, RPBE and ωB97M-V are such single points on r²SCAN+rVV10's structures, and not those methods' own minima or saddles. RPBE has no dispersion term, so can put a state that dispersion binds, as it does a large adsorbed molecule, far too high.", "search": "Paths were searched with the potential PET-MAD (PET-MAD-S 1.6, learned from r²SCAN without spin), with D3(BJ) added. From 12 choices of reacting atoms it relaxed 224 poses with the bonds half made, tried to climb from 35 of them to saddles, and drove the bonds from 20 other starts, and found 16 paths, repeats included. The choices were of these sorts: at an OH bonded to three Al, with that group's own hydrogen; at an O atom bonded to three Al, with the proton of a neighbour, an OH bonded to three Al; at an OH bonded to three Al, with that group's own hydrogen, from a start that also touches an O atom bonded to three Al. A second learned potential made 175 further searches for saddles and relaxed 200 poses of the adsorbed gas. 6 of the lowest paths were then tried in DFT. The record gives one that runs downhill from the gas if there is one, and otherwise the lowest, preferring those without side reactions. Each saddle has a negative curvature in DFT, and was followed down on both sides. A lower path, or another reaction altogether, may exist. Any barrier between the gas and the path's start wasn't searched for in DFT.", "warnings": "The optimiser's points go through the program's interface for dynamics, which can warn of a trajectory's energy whenever the search jumps to an unrelated structure. A real change of electronic state at a given structure shows against its single point, and is then listed as a doubt."}, "known_errors": ["This sort of step missed our check against measurements. Against 4 measured apparent activation energies, of silanes with silica's OH and of water with Al–CH₃, with zero-point terms added, r²SCAN+rVV10 was off by 0.27 eV on average (31% of their mean size), and too low in 2. On the same structures the error was 0.26 eV (30%) in HSE06-D3(BJ), 0.28 eV (33%) in rev-vdW-DF2, 0.48 eV (56%) in RPBE. Of 5 differences over 0.3 eV between those cases, r²SCAN+rVV10 had the right sign in 3, and was off by 0.45 eV (55%) on average. One reference was measured in supercritical CO₂, and one is our slope through two measured rates. No barrier of a metal precursor, or on a nitride, was checked. As a rough test of energies, one molecule's ligand exchanges in r²SCAN+rVV10 released this share of a whole cycle's measured heat, which includes the film's condensation: 72% for Al₂O₃.", "In 97 random steps of this kind, searched with one potential, a second search with twice the tries found a path more than 0.1 eV lower, or one with no barrier, in 16, where barriers averaged 0.9 eV. Three slower ones hadn't ended, and neither search can find a mechanism that wasn't among its routes.", "On our structures, mostly of non-metals, VASP's single points repeated 133 of r²SCAN+rVV10's barriers to 0.008 eV on average (1% of their mean size), and 159 reaction energies to 0.012 eV (1%). A finer k-mesh moved such values by under 0.01 eV on average (under 1%), and by 0.17 eV at most.", "Energies are electronic ones, extrapolated to no smearing, with no zero-point, thermal or entropy terms and no spin–orbit coupling. They hold for this slab and coverage, and the slab's size wasn't varied for this case."], "doubts": ["Some of these results are doubtful; see the notes after them."], "reacting_bonds": {"site_and_mechanism": "at an OH bonded to three Al, with that group's own hydrogen", "bonds_to_form": ["H157–N190", "Zr169–O145"], "bonds_to_break": ["O145–H157"], "bonds_free_to_break_or_stay": ["Zr169–N190"]}, "outcome": "Two saddles were found on the path.", "values": [{"quantity": "barrier, for a later part of the step", "definition": "The energy of saddle 2 less that of intermediate 1. It's the path's largest rise from a minimum to a later saddle.", "eV": null}, {"quantity": "saddle's energy from the gas, for a later part of the step", "definition": "The energy of saddle 2 less that of the reactants apart. It's negative where the saddle lies below the gas's level.", "eV": null}, {"quantity": "reverse barrier, for a part of the step", "definition": "The energy of saddle 1 less that of intermediate 1. It's the largest such rise on the way back from the path's end.", "eV": null}, {"quantity": "reaction energy", "definition": "The energy of the products apart less that of the reactants apart. It's negative where the step releases energy. The surface after was relaxed from this path's end, and may not be in its lowest form.", "eV": null, "withheld_because": ["The surface after the step isn't the equation's product, since Zr169–O145 parted again as it relaxed."]}, {"quantity": "reaction energy before anything leaves", "definition": "The energy of the path's end less that of the reactants apart.", "eV": {"r²SCAN+rVV10": 1.32, "HSE06-D3(BJ)": 1.33, "rev-vdW-DF2": 1.43, "RPBE": 4.2, "ωB97M-V": 1.14}, "agreement": "The slab's 4 methods with dispersion agree on the sign, and span 0.29 eV, or 22% of r²SCAN+rVV10's value. RPBE, without dispersion, has the same sign as r²SCAN+rVV10."}, {"quantity": "desorption energy of what leaves", "definition": "The energy of the products apart less that of the path's end. It includes the surface's relaxation afterwards, and no barrier to it was searched for.", "eV": null, "withheld_because": ["The surface after the step isn't the equation's product, since Zr169–O145 parted again as it relaxed."]}], "notes": ["No rate is given, since the barrier or the vibrations that were calculated don't support one."], "states": {"about": "All of these are r²SCAN+rVV10's, unless a key names another method. An atom's number is its place in the cell, and a bonded neighbour is any atom within about 1.3 times the sum of the covalent radii, which at a saddle can be a mere contact. Energies count from the surface before the step, with any arriving gas far away. An imaginary wavenumber is from DFT's curvature along a direction that the optimiser's model gave, so its size is a lower limit. Stiff vibrations are the harmonic ones above 1300 cm⁻¹, of the atoms around the reacting bonds alone. A slab's gap and edges are those of the whole thin slab at its k-points, surface states and underside included, so they aren't the material's own. Where a molecule has no bound empty level, its LUMO is a state of its box. The dipole is the whole cell's, and is positive where its positive end is on top.", "in_order": [{"state": "the surface before the step", "is": "a minimum", "lengths_Å": {"O145–H157": 0.97}, "stiff_vibrations_per_cm": [3631], "bonded_neighbours_Å": {"O145": "H157 0.97, Al152 1.84, Al120 1.93, Al116 2.12", "H157": "O145 0.97"}, "bader_charges_e": {"O145": -1.52, "H157": 0.62}, "gap_eV": {"r²SCAN+rVV10": 5.95, "HSE06-D3(BJ)": 6.88}, "band_edges_from_the_vacuum_eV": {"r²SCAN+rVV10": {"highest_filled": -8.77, "lowest_empty": -2.81}, "HSE06-D3(BJ)": {"highest_filled": -9.45, "lowest_empty": -2.58}}, "dipole_e_Å": -0.01}, {"state": "the arriving gas", "is": "a molecule of ZrC₁₁H₂₃N₃", "lengths_Å": {"Zr169–N190": 2.07}, "bonded_neighbours_Å": {"Zr169": "N199 2.06, N181 2.06, N190 2.07, C173 2.54, C174 2.56, C172 2.57, C171 2.59, C170 2.59", "N190": "C189 1.44, C191 1.45, Zr169 2.07"}, "bader_charges_e": {"Zr169": 2.31, "N190": -1.25}, "homo_lumo_gap_eV": {"r²SCAN+rVV10": 3.54, "HSE06-D3(BJ)": 4.41}}, {"state": "the path's start", "is": "a minimum", "energy_eV": -1.03, "lengths_Å": {"H157–N190": 2.58, "Zr169–O145": 5.16, "O145–H157": 0.97, "Zr169–N190": 2.5}, "bonded_neighbours_Å": {"O145": "H157 0.97, Al120 1.92, Al152 1.98, Al116 2.05", "H157": "O145 0.97", "Zr169": "N181 2.04, N199 2.08, N190 2.50, C174 2.50, C173 2.50, C171 2.51, C170 2.51, C172 2.52, C180 2.82, Cl164 2.81", "N190": "C189 1.47, C191 1.48, Al152 1.96, Zr169 2.50"}, "bader_charges_e": {"O145": -1.5, "H157": 0.59, "Zr169": 2.27, "N190": -1.4, "sum over the atoms from the gas": 0.02}, "gap_eV": {"r²SCAN+rVV10": 3.49, "HSE06-D3(BJ)": 4.29}, "dipole_e_Å": 1.06, "other_bonds_since_the_reactants": "Al152–N190 and Cl164–Zr169 formed, and Al152–Cl164 parted"}, {"state": "saddle 1", "is": "a saddle", "energy_eV": 0.13, "lengths_Å": {"H157–N190": 1.89, "Zr169–O145": 4.78, "O145–H157": 1.03, "Zr169–N190": 2.27}, "angles_deg": {"O145–H157–N190": 158, "Zr169–N190–H157": 136, "H157–O145–Zr169": 24, "N190–Zr169–O145": 24}, "imaginary_wavenumber_per_cm": 71, "bonded_neighbours_Å": {"O145": "H157 1.03, Al152 1.80, Al120 1.94", "H157": "O145 1.03", "Zr169": "N181 2.04, N199 2.07, N190 2.27, C174 2.51, C173 2.52, C172 2.52, C171 2.53, C170 2.54, C180 2.86", "N190": "C191 1.46, C189 1.47, Zr169 2.27"}, "bader_charges_e": {"O145": -1.55, "H157": 0.6, "Zr169": 2.29, "N190": -1.21}, "gap_eV": {"r²SCAN+rVV10": 3.48, "HSE06-D3(BJ)": 4.26}, "dipole_e_Å": 0.9, "other_bonds_since_the_reactants": "Al116–O145 parted"}, {"state": "intermediate 1", "is": "a minimum", "energy_eV": -2.78, "lengths_Å": {"H157–N190": 1.02, "Zr169–O145": 6.26, "O145–H157": 4.48, "Zr169–N190": 2.39}, "bonded_neighbours_Å": {"O145": "Al152 1.73, Al120 1.79, Al116 1.87", "H157": "N190 1.02", "Zr169": "N181 2.00, N199 2.06, N190 2.39, C172 2.51, C173 2.51, C171 2.51, C174 2.52, C170 2.53, C180 2.72", "N190": "H157 1.02, C189 1.48, C191 1.48, Zr169 2.39"}, "bader_charges_e": {"O145": -1.72, "H157": 0.41, "Zr169": 2.26, "N190": -1.13}, "gap_eV": {"r²SCAN+rVV10": 3.88, "HSE06-D3(BJ)": 4.74}, "dipole_e_Å": 1.99}, {"state": "saddle 2", "is": "a saddle", "energy_eV": 1.73, "lengths_Å": {"H157–N190": 1.02, "Zr169–O145": 2.57, "O145–H157": 2.62, "Zr169–N190": 2.4}, "angles_deg": {"O145–H157–N190": 102, "Zr169–N190–H157": 102, "H157–O145–Zr169": 65, "N190–Zr169–O145": 74}, "imaginary_wavenumber_per_cm": 153, "bonded_neighbours_Å": {"O145": "Al152 1.71, Zr169 2.57", "H157": "N190 1.02", "Zr169": "N181 2.06, N199 2.09, N190 2.40, C174 2.44, C173 2.60, C170 2.61, C171 2.87, C172 2.88, O145 2.57", "N190": "H157 1.02, C191 1.48, C189 1.48, Zr169 2.40"}, "bader_charges_e": {"O145": -1.59, "H157": 0.39, "Zr169": 2.36, "N190": -1.11}, "gap_eV": {"r²SCAN+rVV10": 2.86, "HSE06-D3(BJ)": 3.65}, "dipole_e_Å": 1.13, "other_bonds_since_the_reactants": "Al150–C174 formed, and Al116–O145 and Al120–O145 parted"}, {"state": "the path's end", "is": "a minimum", "energy_eV": 1.32, "lengths_Å": {"H157–N190": 1.02, "Zr169–O145": 2.09, "O145–H157": 3.01, "Zr169–N190": 2.43}, "bonded_neighbours_Å": {"O145": "Al152 1.71, Zr169 2.09", "H157": "N190 1.02", "Zr169": "N199 2.07, N181 2.08, N190 2.43, O145 2.09, C174 2.55, C173 2.71, C170 2.76", "N190": "H157 1.02, C191 1.47, C189 1.47, Zr169 2.43"}, "bader_charges_e": {"O145": -1.52, "H157": 0.38, "Zr169": 2.42, "N190": -1.1}, "gap_eV": {"r²SCAN+rVV10": 2.29, "HSE06-D3(BJ)": 3.11}, "dipole_e_Å": 0.91, "other_bonds_since_the_reactants": "Al150–C170 and Al150–C174 formed, and Al116–O145 and Al120–O145 parted"}, {"state": "the surface after the step", "is": "a minimum", "lengths_Å": {"Zr169–O145": 5.15}, "bonded_neighbours_Å": {"O145": "Al152 1.72, Al120 1.79, Al116 1.87", "Zr169": "N199 2.02, N181 2.03, C172 2.50, C173 2.52, C174 2.53, C171 2.56, C170 2.58, C198 2.78, Cl164 2.67"}, "bader_charges_e": {"O145": -1.72, "Zr169": 2.26}, "gap_eV": {"r²SCAN+rVV10": 3.4, "HSE06-D3(BJ)": 4.28}, "band_edges_from_the_vacuum_eV": {"r²SCAN+rVV10": {"highest_filled": -5.29, "lowest_empty": -1.89}, "HSE06-D3(BJ)": {"highest_filled": -5.82, "lowest_empty": -1.54}}, "dipole_e_Å": 1.61, "other_bonds_since_the_reactants": "Cl164–Zr169 formed"}, {"state": "the leaving gas", "is": "a molecule of C₂H₇N", "lengths_Å": {"H157–N190": 1.01}, "bonded_neighbours_Å": {"H157": "N190 1.01", "N190": "H157 1.01, C189 1.45, C191 1.45"}, "bader_charges_e": {"H157": 0.34, "N190": -1.03}, "homo_lumo_gap_eV": {"r²SCAN+rVV10": 5.15, "HSE06-D3(BJ)": 5.6}}]}, "structures": {"about": "Positions in Å of the reacting groups and the atoms that hold them, with the vacuum along +z. The slab is periodic in its plane, so two bonded atoms may be printed a cell apart. The minima and saddles are r²SCAN+rVV10's.", "the path's start": "Al116 -2.71 6.74 14.02; Al120 -0.84 4.60 14.36; O145 -1.19 6.23 15.31; Al150 -4.39 8.85 15.87; Al152 0.22 7.34 16.15; H157 -1.77 6.08 16.07; Cl164 1.18 9.01 17.80; Zr169 0.24 7.63 20.06; C170 -0.93 9.82 20.45; C171 -0.98 9.11 21.67; C172 -1.79 7.97 21.50; C173 -2.24 7.96 20.16; C174 -1.70 9.10 19.51; H175 -0.38 10.72 20.24; H176 -0.48 9.39 22.59; H177 -2.02 7.24 22.25; H178 -2.88 7.22 19.71; H179 -1.85 9.37 18.48; C180 3.04 7.95 20.29; N181 1.86 8.59 20.85; C182 2.22 9.86 21.44; H183 3.55 8.58 19.56; H184 3.75 7.67 21.08; H185 2.78 7.01 19.78; H186 2.65 10.54 20.69; H187 2.97 9.72 22.23; H188 1.35 10.35 21.87; C189 -1.05 5.46 18.03; N190 0.04 6.43 17.88; C191 1.32 5.72 18.03; H192 -2.02 5.97 17.95; H193 -0.99 4.64 17.30; H194 -1.03 4.98 19.00; H195 1.39 5.23 19.01; H196 1.41 4.92 17.29; H197 2.16 6.41 17.91; C198 1.44 5.35 21.81; N199 0.26 5.83 21.11; C200 -0.85 4.94 21.41; H201 1.75 4.36 21.44; H202 1.24 5.25 22.89; H203 2.28 6.03 21.69; H204 -0.64 3.92 21.07; H205 -1.03 4.89 22.50; H206 -1.77 5.27 20.94", "saddle 1": "Al116 -2.79 6.76 13.98; Al120 -0.81 4.60 14.47; O145 -1.01 6.04 15.76; Al150 -4.36 8.85 15.86; Al152 0.22 7.35 15.96; H157 -0.92 5.71 16.73; Cl164 0.75 8.41 17.77; Zr169 -0.26 6.47 20.46; C170 -2.00 8.30 20.21; C171 -1.84 8.09 21.59; C172 -2.30 6.79 21.90; C173 -2.75 6.20 20.70; C174 -2.55 7.13 19.65; H175 -1.73 9.20 19.66; H176 -1.42 8.79 22.31; H177 -2.30 6.32 22.87; H178 -3.17 5.21 20.59; H179 -2.79 6.96 18.61; C180 2.44 7.41 20.58; N181 1.11 7.93 20.84; C182 1.17 9.36 21.04; H183 2.90 7.87 19.69; H184 3.11 7.58 21.43; H185 2.43 6.32 20.41; H186 1.62 9.86 20.17; H187 1.79 9.62 21.91; H188 0.18 9.78 21.19; C189 -0.84 4.18 18.62; N190 -0.14 5.46 18.43; C191 1.29 5.19 18.28; H192 -1.85 4.36 18.98; H193 -0.94 3.61 17.69; H194 -0.32 3.52 19.33; H195 1.70 4.56 19.09; H196 1.50 4.63 17.35; H197 1.87 6.11 18.22; C198 1.34 4.96 22.69; N199 0.25 4.93 21.73; C200 -0.60 3.79 22.02; H201 2.00 4.09 22.58; H202 0.96 4.96 23.72; H203 1.95 5.86 22.57; H204 -0.06 2.84 21.90; H205 -0.98 3.82 23.05; H206 -1.46 3.75 21.35", "saddle 2": "Al116 -2.82 6.79 13.94; Al120 -0.78 4.52 14.36; O145 -0.96 6.21 16.70; Al150 -4.39 8.86 16.05; Al152 0.21 7.31 16.13; H157 -0.31 4.24 18.30; Cl164 1.29 8.34 17.76; Zr169 -1.62 6.56 19.17; C170 -2.59 8.64 17.93; C171 -2.87 9.14 19.22; C172 -3.81 8.30 19.83; C173 -4.11 7.25 18.95; C174 -3.39 7.45 17.76; H175 -1.81 8.99 17.27; H176 -2.46 10.04 19.64; H177 -4.24 8.45 20.81; H178 -4.82 6.46 19.13; H179 -3.33 6.77 16.92; C180 0.30 7.10 21.48; N181 -0.37 7.70 20.34; C182 -0.07 9.13 20.37; H183 1.39 7.19 21.40; H184 0.01 7.61 22.41; H185 0.04 6.05 21.59; H186 1.01 9.29 20.49; H187 -0.57 9.60 21.23; H188 -0.37 9.63 19.47; C189 -0.08 3.75 20.26; N190 -0.05 4.74 19.15; C191 1.33 5.22 18.91; H192 -0.83 3.00 20.06; H193 0.89 3.26 20.35; H194 -0.32 4.25 21.19; H195 1.60 5.98 19.63; H196 2.04 4.39 18.98; H197 1.39 5.66 17.92; C198 -2.74 6.41 22.00; N199 -2.42 5.59 20.84; C200 -3.05 4.30 21.05; H201 -2.35 5.94 22.91; H202 -3.83 6.52 22.13; H203 -2.31 7.41 21.92; H204 -2.75 3.88 22.02; H205 -4.15 4.38 21.06; H206 -2.78 3.57 20.29", "the path's end": "Al116 -2.82 6.79 13.91; Al120 -0.80 4.47 14.28; O145 -0.71 6.41 17.16; Al150 -4.35 8.84 16.11; Al152 0.33 7.43 16.25; H157 0.33 4.39 19.14; Cl164 1.34 8.59 17.84; Zr169 -1.27 6.69 19.15; C170 -2.57 8.76 17.89; C171 -2.83 9.30 19.17; C172 -3.62 8.41 19.88; C173 -3.91 7.30 19.06; C174 -3.28 7.50 17.82; H175 -1.81 9.11 17.21; H176 -2.44 10.24 19.53; H177 -3.99 8.56 20.88; H178 -4.55 6.47 19.31; H179 -3.22 6.78 17.02; C180 -0.70 7.52 22.07; N181 -0.51 7.88 20.67; C182 -0.07 9.26 20.63; H183 0.22 7.67 22.65; H184 -1.48 8.15 22.54; H185 -1.00 6.48 22.19; H186 0.95 9.38 21.02; H187 -0.73 9.90 21.25; H188 -0.08 9.67 19.62; C189 1.02 5.05 20.91; N190 0.68 5.28 19.50; C191 1.93 5.52 18.77; H192 0.12 4.82 21.48; H193 1.74 4.23 21.01; H194 1.46 5.96 21.31; H195 2.39 6.44 19.12; H196 2.63 4.69 18.93; H197 1.72 5.62 17.71; C198 -2.99 5.20 21.25; N199 -2.05 5.06 20.16; C200 -1.79 3.65 19.91; H201 -2.62 4.70 22.16; H202 -3.96 4.73 21.00; H203 -3.18 6.24 21.51; H204 -1.09 3.22 20.65; H205 -2.71 3.07 19.97; H206 -1.39 3.48 18.91"}, "notes_on_the_results": {"doubts": ["At the path's start Zr169–N190 lengthened by over a fifth already. No saddle was located for that, and one may lie higher.", "What leaves is still bonded at the path's end (Zr169–N190), yet its leaving costs little or nothing. The surface's rearrangement afterwards probably hides that cost, so the desorption energy and the largest rise may be far too low.", "Another proposed path, which might be lower, came to nothing in DFT. The path has a hump, at which no saddle was found."]}, "run_times": ["search for the step's paths with the learned potential PET-MAD and D3(BJ) (206 atoms): 11,717 s on 16 vCPUs (AMD EPYC).", "first guesses at the step's saddles with the learned potential PET-MAD and D3(BJ) (206 atoms): 1,601 s on 16 vCPUs (AMD EPYC).", "searches for saddles and their ends with a learned potential, and not DFT, 3 runs (206 atoms): 16 to 879 s each on one shared H100.", "turning groups about their bonds, with no energies: 5 s on 4 vCPUs (AMD EPYC).", "relaxations with a learned potential, and not DFT, 2 runs (196 to 206 atoms): 72 to 84 s each on one shared H100.", "checks of the proposed structures with the learned potential PET-MAD and D3(BJ), 2 runs (206 atoms): 157 to 489 s each on 8 vCPUs (Intel Xeon).", "r²SCAN+rVV10 relaxation in our DFT code, with the learned potential PET-MAD choosing the steps, 10 runs (168 to 206 atoms): 70 to 655 s each on 16 vCPUs (AMD EPYC, Intel Xeon).", "r²SCAN+rVV10 single point in our DFT code, with a search for lower electronic states, 15 runs (168 to 206 atoms): 106 to 532 s each on 16 vCPUs (AMD EPYC, AMD EPYC 9755, Intel Xeon, Intel Xeon 6975P-C).", "r²SCAN+rVV10 relaxation of a molecule in our DFT code, with the learned potential PET-MAD choosing the steps (38 atoms): 38 s on 16 vCPUs (AMD EPYC).", "r²SCAN+rVV10 single point of a molecule in our DFT code, with a search for lower electronic states (38 atoms): 39 s on 16 vCPUs (AMD EPYC).", "r²SCAN+rVV10 search for saddles and their ends in our DFT code, with the learned potential PET-MAD choosing the steps (206 atoms): 18,613 s on 16 vCPUs (Intel Xeon).", "search for the lowest product with the learned potential PET-MAD and D3(BJ) (206 atoms): 1,144 s on 16 vCPUs (AMD EPYC).", "r²SCAN+rVV10 relaxation of a molecule in our DFT code, with the learned potential PET-MAD choosing the steps, 2 runs (10 atoms): 24 to 31 s each on 8 vCPUs (AMD EPYC).", "r²SCAN+rVV10 single point of a molecule in our DFT code, with a search for lower electronic states, 2 runs (10 atoms): 23 to 30 s each on 8 vCPUs (AMD EPYC, AMD EPYC 9755).", "rev-vdW-DF2 single point of a molecule in our DFT code, with a search for lower electronic states (38 atoms): 43 s on 16 vCPUs (Intel Xeon).", "RPBE single point of a molecule in our DFT code, with a search for lower electronic states (38 atoms): 23 s on 16 vCPUs (Intel Xeon).", "HSE06-D3(BJ) single point of a molecule in our DFT code, with a search for lower electronic states (38 atoms): 10 s on one H200.", "ωB97M-V single point of a molecule in our DFT code, with a search for lower electronic states (38 atoms): 20 s on one H200.", "rev-vdW-DF2 single point of a molecule in our DFT code, with a search for lower electronic states (10 atoms): 19 s on 8 vCPUs (AMD EPYC).", "RPBE single point of a molecule in our DFT code, with a search for lower electronic states (10 atoms): 9 s on 8 vCPUs (AMD EPYC).", "HSE06-D3(BJ) single point of a molecule in our DFT code, with a search for lower electronic states (10 atoms): 19 s on 8 vCPUs (AMD EPYC).", "ωB97M-V single point of a molecule in our DFT code, with a search for lower electronic states (10 atoms): 57 s on 8 vCPUs (AMD EPYC).", "rev-vdW-DF2 single point in our DFT code, with a search for lower electronic states (168 atoms): 137 s on 16 vCPUs (Intel Xeon).", "RPBE single point in our DFT code, with a search for lower electronic states (168 atoms): 37 s on 16 vCPUs (AMD EPYC).", "HSE06-D3(BJ) single point in our DFT code, with a search for lower electronic states (168 atoms): 19 s on one H100.", "ωB97M-V single point in our DFT code, with a search for lower electronic states (168 atoms): 34 s on one H100.", "rev-vdW-DF2 single points on 6 structures in our DFT code, with a search for lower electronic states (206 atoms): 459 s on 16 vCPUs (AMD EPYC).", "RPBE single points on 6 structures in our DFT code, with a search for lower electronic states (206 atoms): 441 s on 16 vCPUs (AMD EPYC 9755).", "HSE06-D3(BJ) single points on 6 structures in our DFT code, with a search for lower electronic states (206 atoms): 2,987 s on 16 vCPUs (Intel Xeon).", "a run of our DFT code that needed more memory (206 atoms): 2,303 s on 16 vCPUs (AMD EPYC).", "ωB97M-V single points on 6 structures in our DFT code, with a search for lower electronic states (206 atoms): 252 s on one H100.", "r²SCAN+rVV10 force constants by finite differences in our DFT code, 8 runs (38 to 206 atoms): 472 to 2,819 s each on 16 vCPUs (AMD EPYC, AMD EPYC 9755, Intel Xeon).", "r²SCAN+rVV10 force constants by finite differences in our DFT code (10 atoms): 184 s on 8 vCPUs (AMD EPYC)."]}